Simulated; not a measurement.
{"formula": "Li2U4W4O25", "space_group": "C2/c", "property": "spin–orbit splittings at the band edges", "method": {"name": "r²SCAN with spin–orbit coupling", "program": "dft", "known_error": "In our tests on 11 semiconductors with no atom heavier than tellurium, r²SCAN's split-off energies were typically 5% under the measured ones (in Carrier and Wei, arXiv:cond-mat/0403409), while its gaps are usually too narrow, and its spin splittings have had only one test against measurement (Sakano et al., arXiv:1205.3005)."}, "notes": ["The bands, and so the gap, were made self-consistent with spin–orbit coupling, with no atom moved.", "The crystal has an inversion, which with time reversal keeps every level twofold, so no band's spins are split.", "Coordinates of k are in the reciprocal axes of the conventional cell.", "The remaining notes are on the crystal's structure and ground state.", "Where empty 5f levels set the gap, that in r²SCAN can be far narrower than a hybrid functional's, and we haven't tested it against measurement.", "With spin–orbit coupling a gap in r²SCAN is usually too narrow, so it needn't be nearer the real one than the gap without."], "caution": "The crystal's structure or ground state is in some doubt; see the notes after the results.", "values": {"r²SCAN_gap_without_the_coupling_eV": 2.42, "r²SCAN_gap_with_the_coupling_eV": 2.05, "valence_top_at": "zone-boundary point k = (1, 0, 0)", "conduction_bottom_at": "near k = (0.5, 0, −0.5)", "valence_spin_splitting_meV": 0, "valence_spin_splitting_coefficient_α_eV_Å": 0, "conduction_spin_splitting_meV": 0, "conduction_spin_splitting_coefficient_α_eV_Å": 0}, "structure": {"cell": {"a": 14.016, "b": 6.353, "c": 22.274, "beta": 98.95}, "sites": [["Li", "8f", 0.108, 0.461, 0.446], ["U", "4a", 0, 0, 0], ["U", "4e", 0, 0.0458, 0.25], ["U", "8f", 0.2072, 0.0458, 0.6556], ["W", "8f", 0.0807, 0.5033, 0.1873], ["W", "8f", 0.2203, 0.0063, 0.9125], ["O", "4e", 0, 0.4379, 0.25], ["O", "8f", 0.0095, 0.4824, 0.8739], ["O", "8f", 0.0151, 0.2724, 0.4822], ["O", "8f", 0.0875, 0.2103, 0.7124], ["O", "8f", 0.0912, 0.0407, 0.3168], ["O", "8f", 0.1074, 0.2105, 0.1906], ["O", "8f", 0.1128, 0.0461, 0.5867], ["O", "8f", 0.1131, 0.0747, 0.9443], ["O", "8f", 0.189, 0.4282, 0.6509], ["O", "8f", 0.1924, 0.4814, 0.0241], ["O", "8f", 0.1985, 0.2834, 0.4024], ["O", "8f", 0.2042, 0.4608, 0.275], ["O", "8f", 0.23, 0.2679, 0.8752]], "relaxed_in": "r²SCAN", "starting_structure": "a measured one from the Crystallography Open Database"}, "ground_state": {"method": "r²SCAN", "program": "dft", "energy_above_hull_meV_per_atom": 0, "magnetic_order": "none"}, "notes_on_the_results": {"notes": ["Without the coupling, neither edge is a threefold level that lies clear of the other bands, so no split-off energy is given.", "The remaining notes are on the crystal's structure and ground state.", "The ground state's band edges weren't searched for again with spin–orbit coupling, so its gap with that may be too wide."]}, "run_times": {"this_property": ["r²SCAN+SOC single point with band energies (70 atoms, 12 k-points, with a search for the band edges over many further k-points): 88 s on 16 vCPUs (AMD EPYC)."]}}